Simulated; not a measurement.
{"formula": "BaAg6In12", "space_group": "R-3m", "property": "Bader charges", "method": {"name": "r²SCAN, with Bader's analysis of the density", "program": "our DFT code", "known_error": "In our tests on over 100 crystals, our DFT code's and VASP's mean charges of an element differed by 0.01 e in the median, and by about 0.3 e at most, in perchlorates, where our DFT code's match a calculation with all the electrons."}, "notes": ["Sites are numbered by element in the order of the structure's list, and are given only where an element's atoms differ by 0.05 e or more.", "A Bader charge is not an oxidation state: in a salt it's usually smaller, and in an alloy it also counts how the atoms share the space.", "Our own script averages the atoms' charges, and gives any maximum of the density on a bond between two like atoms of a non-metal or metalloid to those atoms.", "Electrons between the atoms, as in an electride, count as an atom's unless the density has a maximum there."], "values": {"mean_charges_e": {"Ba": 1.31, "Ag": -0.45, "In": 0.12}, "charges_of_unlike_sites_e": {"In1": 0.15, "In2": 0.08}, "mean_basin_volumes_Å3": {"Ba": 31.7, "Ag": 22.5, "In": 25.1}}, "structure": {"cell": {"a": 12.868, "c": 9.789}, "sites": [["Ba", "3a", 0, 0, 0], ["Ag", "18h", 0.1448, 0.8552, 0.575], ["In", "18g", 0.3857, 0, 0.5], ["In", "18h", 0.0839, 0.9161, 0.3201]], "relaxed_in": "r²SCAN", "starting_structure": "a calculated one from the Alexandria database"}, "ground_state": {"method": "r²SCAN", "program": "our DFT code", "energy_above_hull_meV_per_atom": 90, "magnetic_order": "none"}, "run_times": {"this_property": ["Our DFT code, r²SCAN single point with Bader charges (19 atoms, 6×6×6 k-mesh): 25 s on 16 vCPUs (Intel Xeon)."]}}